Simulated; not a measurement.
{"formula": "Al2CrS4", "space_group": "Fd-3m", "property": "relaxed structure and formation energy", "method": {"name": "r²SCAN", "program": "dft", "known_error": "On magnetic metals in our tests, it missed measured formation enthalpies by 0.08 eV per atom and volumes by 2% on average. Its competing phases and elements may have used any of our builds. Put on one zero, their energies agreed within 0.13 meV per atom in nine of ten, but about one magnetic run in fifty ended in another state."}, "notes": ["A learned potential took the relaxation's first steps, and DFT finished it. No distortion of lower symmetry was looked for, except any that an order of spins or orbitals brings, so the crystal may be unstable against one.", "The hull is built from a list of measured and predicted phases of these elements, in the same method. Most of those were relaxed by a learned potential and then loosely by DFT, which in a few left the potential's cell as it was.", "In our tests the cohesive energies of 22 transition metals missed by 0.4 eV per atom on average, and a compound carries its elements' errors in proportion.", "The states at the Fermi level are averaged over about 0.1 eV.", "The formation energy is relative to fcc Al, antiferromagnetic bcc Cr and orthorhombic S₈.", "Without a U, r²SCAN can turn an insulating sulfide or selenide with moments into a metal, as r²SCAN did GaV₄S₈ in our tests, though most such metals had no gap in HSE06 either.", "r²SCAN can give a metal moments that are too large, or that the real one lacks, and can choose the wrong order."], "caution": "Some of these results are doubtful; see the notes after them.", "structure": {"origin_choice": 2, "cell": {"a": 10.086}, "sites": [["Al", "16c", 0, 0, 0], ["Cr", "8b", 0.375, 0.375, 0.375], ["S", "32e", 0.2398, 0.2398, 0.2398]], "relaxed_in": "r²SCAN", "before_relaxation": {"source": "a guess, made by putting other elements into another crystal's structure, and relaxing or resizing it with learned potentials", "space_group": "Fd-3m", "origin_choice": 2, "cell": {"a": 10.123}, "sites": [["Al", "16c", 0, 0, 0], ["Cr", "8b", 0.375, 0.375, 0.375], ["S", "32e", 0.2395, 0.2395, 0.2395]]}}, "values": {"formation_energy_eV_per_atom": -1.078, "energy_above_hull_meV_per_atom": 76, "cohesive_energy_eV_per_atom": 4.29, "band_gap_eV": 0.0, "states_at_fermi_level_per_eV_per_atom": 0.44, "unenhanced_sommerfeld_coefficient_mJ_per_K2_per_mol_of_atoms": 1.04, "density_g_per_cm3": 3.03, "volume_Å3_per_atom": 18.32, "magnetic_order": "ferromagnetic", "kind_of_order_is_decided_in_this_method": true, "net_moment_μB_per_formula_unit": 4.0, "dimensions_of_bonding": 3, "is_polar": false, "nearest_neighbours_Å": {"Cr–S": 2.36, "Al–S": 2.42}, "neighbours": {"Al": "6 S at 2.42 Å [AlS₆ octahedron, angles 85 to 95°]", "Cr": "4 S at 2.36 Å [CrS₄ tetrahedron]", "S": "1 Cr at 2.36 Å and 3 Al at 2.42 Å"}, "shortest_distances_of_other_pairs_Å": {"Al–Al": 3.57}, "lowest_mixture_of_other_formulas": [{"formula": "Al2S3", "space_group": "I4_1/amd", "share_of_atoms": 0.612, "formation_energy_eV_per_atom": -1.244, "structure_is_from": "the Materials Project"}, {"formula": "AlCr5S8", "space_group": "F-43m", "share_of_atoms": 0.357, "formation_energy_eV_per_atom": -1.078, "structure_is_from": "OQMD"}, {"formula": "CrAl", "space_group": "Pm-3m", "share_of_atoms": 0.031, "formation_energy_eV_per_atom": -0.232, "structure_is_by_analogy": true}], "energy_above_that_mixture_meV_per_atom": 76}, "measured": ["Measured: density 3.19 g/cm³ (spinel, X-ray density)."], "notes_on_the_results": {"notes": ["Through its 6 S, Al shares edges with 6 Al, and corners with 6 Cr. Through its 4 S, Cr shares corners with 12 Al.", "Another structure of this formula, one from the Materials Project in space group Imma, lies 43 meV per atom below the crystal. That structure has a formation energy of −1.120 eV per atom and 18.3 Å³ per atom, and is listed with 14 atoms in its primitive cell. On its own mesh of k-points, that structure's gap is 0.1 eV in r²SCAN (a full calculation may find another magnetic order, and a gap that differs by about 1 eV).", "The relaxed crystal is itself among the listed phases, one built by analogy with a form of MnAl₂S₄.", "The Cr ions lie on a symmetry axis and, by a rough count from the net moment, may have their d level partly filled. Uniform strains that split it led to no clearly lower state, but no run started from a Jahn–Teller distortion that alternates from ion to ion. So r²SCAN could have missed a gap that needs such a distortion, or an order of the orbitals or charges."]}, "run_times": {"relaxation_and_ground_state": ["The learned potential PET-OMat, first guess at the structure, which DFT may not use (14 atoms): 11 s on 4 vCPUs (AMD EPYC).", "r²SCAN single point, 15 runs (spin-polarised): from 9 s (14 atoms, 4×4×4 k-mesh, light settings) to 26 s (28 atoms, 25 k-points) on 4 vCPUs (Intel Xeon), summing to 3.9 min.", "r²SCAN single point, 5 runs (spin-polarised): from 9 s (28 atoms, 64 k-points, light settings) to 22 s (28 atoms, 256 k-points) on 16 vCPUs (Intel Xeon), summing to 63 s.", "r²SCAN relaxation, 4 runs (spin-polarised): from 8 s (14 atoms, 6×6×6 k-mesh, 4 steps) to 28 s (28 atoms, 108 k-points, 5 steps) on 16 vCPUs (Intel Xeon), summing to 75 s.", "r²SCAN single point with band energies, 2 runs (14 atoms, 8×8×8 k-mesh, spin-polarised): 8 s (bands at 2 k-points) and 15 s (bands at 47 k-points) on 16 vCPUs (Intel Xeon).", "Together these used 59 vCPU-minutes."]}}